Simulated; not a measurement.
{"formula": "CaThBr6", "space_group": "Pmma", "property": "refractive index and optical absorption", "method": {"name": "r²SCAN+rVV10 by independent particles, moved to HSE06's gap, without excitons, local fields, phonons or spin–orbit coupling", "program": "dft", "known_error": "In our tests on 54 crystals with direct gaps over 1.2 eV, it missed the refractive index measured below the gap by 3% on average, while Abbe numbers were about a quarter too high, and absorption near the edge was often only half the measured."}, "notes": ["Local fields would lower the index and the absorption most for light polarised perpendicular to its layers. In our tests on four layered semiconductors, that index less the one within the layers was 0.2 to 0.6 too high, so a large birefringence may be half the real one, and a small one many times too small or of the wrong sign.", "The onsets share the error of HSE06's gap. In our tests on 150 semiconductors to which it gave 1 to 4 eV, HSE06 missed the measured gap by 0.3 eV on average, and was up to about 1 eV too narrow in ionic ones.", "The remaining notes are on the crystal's structure and ground state.", "The gap of a halide in r²SCAN+rVV10 is typically 25 to 35% too narrow, by our tests."], "caution": "Some of these results are doubtful; see the notes after them.", "structure": {"cell": {"a": 9.08, "b": 4.211, "c": 12.13}, "sites": [["Ca", "2e", 0.25, 0, 0.2328], ["Th", "2f", 0.25, 0.5, 0.7564], ["Br", "2e", 0.25, 0, 0.587], ["Br", "2f", 0.25, 0.5, 0.0664], ["Br", "4i", 0.0668, 0, 0.8633], ["Br", "4j", 0.0565, 0.5, 0.3478]], "relaxed_in": "r²SCAN+rVV10", "starting_structure": "a calculated one from the Materials Project"}, "values": {"refractive_index_at_long_wavelengths": 2.07, "electronic_permittivity": 4.31, "refractive_index_at_589_nm": 2.14, "refractive_index_at_589_nm_by_polarisation": {"along a": 2.16, "along b": 2.18, "along c": 2.09}, "birefringence_at_long_wavelengths": 0.075, "birefringence_at_589_nm": 0.083, "abbe_number": 21, "onset_of_direct_absorption_at_1_per_μm_eV": 3.8, "onset_above_band_gap_eV": 0.51, "onset_of_direct_absorption_at_10_per_μm_eV": 4.11, "direct_absorption_at_589_nm_per_μm": 0, "efficiency_of_an_ideal_solar_cell_0.5_μm_thick_by_direct_absorption_percent": 0.4}, "ground_state": {"method": "r²SCAN+rVV10", "program": "dft", "energy_above_hull_meV_per_atom": 42, "magnetic_order": "none"}, "notes_on_the_results": {"notes": ["Every transition is moved up by 0.68 eV, which makes the least direct gap 3.29 eV, as in HSE06. That is also its band gap.", "The transition across r²SCAN+rVV10's least direct gap, at Γ, is weak: its Kane energy 2|p|²/m is 0.01 eV, as a mean over polarisations (0.03 along a, 0.00 along b and 0.00 along c). The first transition at that point whose mean Kane energy is 1 eV or more lies 1.93 eV higher.", "Direct absorption that is under 1 per μm, but can still matter in a thick piece, begins at the least direct gap of 3.29 eV.", "Some polarisation reaches 1 per μm at 3.75 eV, and at 3.95 eV all of them do, a spread of 0.19 eV. By axis, it is first reached at 3.83 eV along a, 3.75 eV along b and 3.95 eV along c.", "Up to 10 eV, the mean ε₂, smoothed, has peaks of 2.6 at 4.6 eV and 6.5 at 8.1 eV.", "Spin–orbit coupling, which is left out, narrows the least direct gap by 0.11 eV, and may move the onsets by as much."]}, "run_times": {"this_property": ["HSE06 single point with band energies (16 atoms, 30 k-points, bands at 8 k-points): 28 s on 32 vCPUs (AMD EPYC).", "r²SCAN+rVV10 single point with independent-particle optics, 2 runs (16 atoms, 40 k-points): 46 s (1 k-point for the optics, 69 empty bands) and 8.0 min (116 empty bands) on 4 vCPUs (AMD EPYC).", "Together these used 50 vCPU-minutes."]}}